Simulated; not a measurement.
{"property": "capture of carriers at a defect's level", "host": "Hf₀.₅Zr₀.₅O₂ in hafnia's polar orthorhombic form, with Hf and Zr in alternate (001) planes", "formula": "HfZrO4", "space_group": "Pc", "defect": "Sc on a site of Hf next to Si on a site of Hf", "symbol": "Sc_Hf–Si_Hf", "level": "(-1/-2)", "series": ["Capture at the levels of Sc_Hf–Si_Hf in Hf₀.₅Zr₀.₅O₂ in hafnia's polar orthorhombic form, with Hf and Zr in alternate (001) planes", "Capture at the (-1/-2) level of Sc_Hf in Hf₀.₅Zr₀.₅O₂ in hafnia's polar orthorhombic form, with Hf and Zr in alternate (001) planes, alone and with a neighbouring defect", "Capture at the (-1/-2) level of Si_Hf in Hf₀.₅Zr₀.₅O₂ in hafnia's polar orthorhombic form, with Hf and Zr in alternate (001) planes, alone and with a neighbouring defect"], "method": "Every value is calculated by DFT, and not measured, in our plane-wave PAW DFT code. Each is under its method's name: the screened hybrid HSE06; DD-r²SCAN, which is r²SCAN with a share of 1/ε∞ = 0.205 of unscreened exact exchange; the middle-range hybrid HISS; or plain r²SCAN, whose gap is too narrow. The cell has 144 sites, on r²SCAN's lattice, with one mean-value k-point and smooth cutoffs centred on 510 eV (HSE06 and HISS) and 540 eV (DD-r²SCAN and r²SCAN). Each charge's start came from a search of many sites, shapes and spins in r²SCAN and HSE06, on an earlier build. HSE06 relaxed those starts. To find two states that a downhill path joins, one charge's structure is then given the other charge and relaxed. Each method relaxed both states at those spins, and followed each along the line through the minima, with closed shells kept unpolarised. Lower electronic states were searched for at both minima's structures, and not at the other points. The points take a looser SCF tolerance than the default, which moved a test's energy by under 0.2 meV. Where the carrier leaves its orbital on the defect, the difference of the two curves is extended as a straight line. Levels have Kumagai and Oba's correction (Phys. Rev. B 89, 195205), and count from that method's own band edges. The ions beyond the cell are added, as a second vibration that a point charge displaces, to the relaxation energies, Huang–Rhys factors, light, barriers and cross-sections. Cross-sections follow Alkauskas, Yan and Van de Walle (Phys. Rev. B 90, 075202), on each method's anharmonic curves. All take HSE06's electron–phonon coupling with the bands within 26 meV of the edge, uncorrected for the cell's charge, and a point charge's Sommerfeld factor at HSE06's harmonic mean mass. That analysis is by our own code. There is no spin–orbit coupling, dispersion term, vibrational entropy or narrowing of the gap by vibrations.", "lab_check": {"result": "This kind missed most of the marks that were set before it was compared with measurements. Only its levels passed. The figures are HSE06's, mostly for Si, Ge and GaN, and no gate oxide or silicon nitride was checked.", "levels": "Passed in HSE06 and DD-r²SCAN, and missed in the other two. 55 of 57 were found, and missed by 0.13 eV on average (10% of the gap), and by up to 0.67. DD-r²SCAN's missed by 0.13, HISS's by 0.18 and r²SCAN's by 0.28. Differences within a host missed by 0.14 eV, which is 90% of their mean size, though those over 0.2 eV had the right sign in 93% of pairs. The only three in oxides (Ga₂O₃ and ZnO) were all about 0.4 eV too shallow (34 to 71% of their depth). HSE06's gaps of GaN and AlN are 8% too narrow, and the other hybrids' 5 to 16% too wide. Oxides' gaps may be further off.", "relaxation_energies": "Missed. 20 were too large by 0.17 eV on average (53% of the measured mean), as an offset and not a factor, and the other hybrids' were larger still. In GaN about 0.07 eV of that comes from how the measured ones are defined. Changes within a host were good to 28%, and those over 0.1 eV had the right sign in 96% of pairs. Ten phonon energies were 37% too low, largely as they leave out the ions beyond the cell.", "light": "Missed. All 16 energies were too low, by 0.45 eV on average (17%; DD-r²SCAN's missed by 12% and HISS's by 11%) and by up to 1.3 in ZnO, though changes over 0.2 eV within a host all had the right sign. Ten widths in GaN were within 11% on average, but their order was unreliable.", "cross_sections": "Missed badly. 30 of 44 got a value. The 16 that release under three times their relaxation energy were off by a median factor of 10, and by up to 10⁵. The other 14 were off by a median factor of about 6,000, and by up to 10¹⁰ or more, nearly all too low, as were all 7 at attractive centres.", "barriers": "Missed. The cross-sections' own had a value for only 11, which missed by 0.02 eV on average, or as much as their size. Of the 16 classical barriers on the curves, 8 were under 0.1 eV, and the rest were 0.12 to 2.3 eV. So a high barrier or a small cross-section here doesn't show that the real capture is slow."}, "known_error": "A random sample, of 69 levels of 25 defects, was repeated in HSE06 in a cell about twice as large, at one k-point. In gaps over 2 eV the levels moved by 0.3% of the gap on average, the relaxation energies by 1.5% of their mean and the barriers by 5% of theirs. In narrower gaps those were 1.3%, 7% and 27%, the last mostly in a few cases. Cross-sections typically moved under twofold, but at worst by over 10⁵ (in Ge). By the later, fuller set of those repeats, about one in nine distances between the minima, and one in seven Huang–Rhys factors, moved by 10% or more. Searching 26 crossings in all coordinates changed their barriers by about 20% of their mean, and lowered 5 by over 0.1 eV. In a small cell, VASP's HSE06 repeated 172 sums of the two relaxation energies to 0.3% of their mean in the wider gaps, and to 0.5% in the narrower. In one more it ended in another electronic state, and was 55% higher. A barrier that rests on an extended curve is rough. Searching 61 defects again, with three times the random moves, found a lower state at 7 of their 183 stable charges (4%).", "definitions": "Q is the mass-weighted distance along the straight line from the higher charge's minimum (x = 0) to the lower's (x = 1). A charge's relaxation energy is its energy at the other's structure above its own minimum. Its phonon energy is from the cell's curvature along Q about that minimum, and its Huang–Rhys factor counts the phonons in its relaxation. A barrier on the curves is the least classical energy at which the two states meet, with the carrier at its band's edge. Tunnelling or a crossing off the line can make a real activation energy far lower, and a repulsive centre's field adds to it. Marcus's is (released − λ)²/4λ, for the mean relaxation energy λ, where the two are within twofold. A capture is inverted if it releases more than the final charge's relaxation energy. Light's energies are vertical ones, between the level and that band's edge. They're given where they lie in the gap and both charges keep the carrier on the defect, and don't show that it glows. A width is at half height, for a Gaussian. It takes one vibration along the line for all those in the cell, and so is narrower than they would give wherever soft and stiff ones both take part. A cross-section is for direct capture by many phonons alone, into one final structure, and is the coefficient over √(3kT/m), with the density-of-states mass. It leaves out capture through excited or hydrogen-like states, other vibrations, Auger capture and light, so a real one can be far larger. The carrier is taken to be in its band, though many oxides trap holes by themselves. A host's atom between the sites, with an empty site beside it, has sometimes just swung aside by about 1 Å, with its bonds whole. A small v is a vacancy.", "notes_with_values_in_HSE06_unless_they_name_another_method": ["In this host HSE06 traps a hole with no defect, about 0.35 eV from its band's edge. So a defect binds one only by as much as its level is deeper than that.", "Some of these results are doubtful; see the notes after them."], "band_gap_eV": {"HSE06": 5.62, "DD-r²SCAN": 6.33, "HISS": 6.49, "r²SCAN": 4.47}, "level_above_valence_band_eV": {"HSE06": 4.98, "DD-r²SCAN": 5.33, "HISS": 5.65, "r²SCAN": 4.16}, "distance_between_the_minima_u½Å": {"HSE06": 5.22, "DD-r²SCAN": 5.32, "HISS": 5.41, "r²SCAN": 4.87}, "longest_move_of_an_atom_Å": {"HSE06": 0.65, "DD-r²SCAN": 0.66, "HISS": 0.69, "r²SCAN": 0.59}, "part_of_each_relaxation_energy_from_ions_beyond_the_cell_eV": 0.29, "states": [{"charge": -1, "net_spin_μB": 0, "structure_in_HSE06": "One Sc lies on a 7-fold site of Hf, with 7 O at 2.11 to 2.34 Å. One Si lies 0.60 Å from a 7-fold site of Hf, with 4 O at 1.66 to 1.73 Å. Those two atoms are 3.45 Å apart.", "relaxation_energy_eV": {"HSE06": 2.08, "DD-r²SCAN": 2.18, "HISS": 2.3, "r²SCAN": 1.92}, "phonon_energy_meV": {"HSE06": 49, "DD-r²SCAN": 50, "HISS": 52, "r²SCAN": 48}, "Huang_Rhys_factor": {"HSE06": 40.0, "DD-r²SCAN": 41.0, "HISS": 42.0, "r²SCAN": 38.0}}, {"charge": -2, "net_spin_μB": 1, "structure_in_HSE06": "One Sc lies on a 7-fold site of Hf, with 7 O at 2.13 to 2.37 Å. One Si lies 0.66 Å from a 7-fold site of Hf, with 3 O at 1.67 to 1.68 Å. Those two atoms are 3.25 Å apart.", "relaxation_is_a_rough_one_from_an_extended_curve_in": "HSE06, DD-r²SCAN, HISS and r²SCAN", "relaxation_energy_eV": {"HSE06": 1.72, "DD-r²SCAN": 2.0, "HISS": 2.23, "r²SCAN": 1.5}, "phonon_energy_meV": {"HSE06": 30, "DD-r²SCAN": 31, "HISS": 32, "r²SCAN": 30}, "Huang_Rhys_factor": {"HSE06": 51.0, "DD-r²SCAN": 58.0, "HISS": 64.0, "r²SCAN": 44.0}}], "electron_capture": {"reaction": "Sc_Hf–Si_Hf(-1) + e⁻ → Sc_Hf–Si_Hf(-2)", "centre": "repulsive", "energy_released_eV": {"HSE06": 0.64, "DD-r²SCAN": 1.0, "HISS": 0.85, "r²SCAN": 0.31}, "barrier_rests_on_an_extended_curve_in": "HSE06, DD-r²SCAN, HISS and r²SCAN", "Marcus's_barrier_eV": {"HSE06": 0.21, "DD-r²SCAN": 0.14, "HISS": 0.22, "r²SCAN": 0.29}, "absorbed_light_that_frees_the_carrier_eV": {"HSE06": 2.72, "DD-r²SCAN": 3.18, "HISS": 3.14, "r²SCAN": 2.23}, "direct_multiphonon_cross_section_at_300_K_cm²": {"HSE06": 1.8e-22, "DD-r²SCAN": 6.7e-21, "HISS": 9.8e-24, "r²SCAN": 1.3e-23}, "its_range_among_the_hybrids_in_decades": 2.8, "in_HSE06": {"coupling_eV_per_u½Å": 0.0098, "coupling_taken_at": "Sc_Hf–Si_Hf(-2)", "Sommerfeld_factor_at_300_K": 0.015, "coefficient_at_300_K_cm³_per_s": 1.6e-15, "cross_section_cm²": {"150 K": "under 1e-24", "450 K": 1.6e-20}, "its_activation_energy_near_300_K_eV": 0.33}}, "hole_capture": {"reaction": "Sc_Hf–Si_Hf(-2) + h⁺ → Sc_Hf–Si_Hf(-1)", "centre": "attractive", "energy_released_eV": {"HSE06": 4.98, "DD-r²SCAN": 5.33, "HISS": 5.65, "r²SCAN": 4.16}, "barrier_on_the_curves_eV": {"HSE06": "not found, as the level stops moving", "DD-r²SCAN": "not found, as the level stops moving", "HISS": "not found, as the level stops moving", "r²SCAN": "over 2.5"}, "Marcus's_barrier_eV": {"HSE06": 1.24, "DD-r²SCAN": 1.26, "HISS": 1.27, "r²SCAN": 0.88}, "emitted_light_eV": {"HSE06": 2.9, "DD-r²SCAN": 3.15, "HISS": 3.35, "r²SCAN": 2.24}, "its_width_at_0_K_eV": {"HSE06": 0.45, "DD-r²SCAN": 0.45, "HISS": 0.45, "r²SCAN": 0.45}, "doubts_on_the_cross_section": "An attractive centre often captures much faster through its hydrogen-like states.", "direct_multiphonon_cross_section_at_300_K_cm²": {"r²SCAN": "under 1e-24"}, "in_HSE06": {"coupling_eV_per_u½Å": 0.0052, "coupling_taken_at": "Sc_Hf–Si_Hf(-2)", "Sommerfeld_factor_at_300_K": 18.0}}, "agreement_between_methods": {"the_level_lies": {"in the gap's upper half": "HSE06, DD-r²SCAN, HISS and r²SCAN"}, "the_electron's_capture_is": {"not inverted": "HSE06, DD-r²SCAN, HISS and r²SCAN"}, "the_hole's_capture_is": {"inverted": "HSE06, DD-r²SCAN, HISS and r²SCAN"}, "range_of_λ_among_the_hybrids_as_percent_of_its_mean": 17}, "atoms_in_HSE06": {"orbital_that_takes_the_carrier": "By Löwdin's projections at x = 0.5 and one k-point, which can make like atoms differ, it has 50% on Si1 (mostly s) and 7% on O4 (mostly p), and 3% on the half of the atoms that is furthest from the defect.", "bonds_and_near_distances_that_change_most_Å_from_-1_to_-2": ["O4–Si1 1.728 → 2.690", "Zr5–O4 2.663 → 2.122", "Hf1–O4 2.444 → 2.153", "O3–Sc1 2.342 → 2.134", "Zr2–O4 2.269 → 2.075", "Zr6–O12 2.398 → 2.225"], "columns": "atom | place at x = 0, in Å from the defect's middle | move to x = 1, in Å | moments at x = 0 and 1, in μB | Bader charges likewise", "nearest_atoms": ["Sc1 | 1.31 1.11 -0.15 | 0.06 0.04 -0.02 | 0.00 0.01 | 2.19 2.18", "Si1 | -1.31 -1.11 0.15 | 0.22 0.13 -0.29 | 0.00 0.55 | 3.26 2.52", "O1 | -2.20 0.01 -0.70 | 0.08 0.15 -0.11 | 0.00 0.07 | -1.56 -1.56", "O2 | -0.83 -0.53 1.64 | 0.03 0.01 -0.18 | 0.00 0.04 | -1.54 -1.55", "O3 | 0.13 -0.83 -0.72 | 0.22 0.25 -0.18 | 0.00 0.06 | -1.55 -1.56", "O4 | -2.37 -2.34 0.74 | -0.46 -0.27 0.37 | 0.00 0.04 | -1.54 -1.33", "O5 | 1.83 0.09 1.62 | 0.01 0.00 0.00 | 0.00 0.00 | -1.36 -1.36", "O6 | 2.95 0.05 -0.96 | 0.10 0.04 0.01 | 0.00 0.00 | -1.38 -1.38", "O7 | -0.11 2.12 1.08 | 0.01 0.01 -0.02 | 0.00 0.00 | -1.38 -1.38", "O8 | 2.36 2.50 -1.49 | 0.03 0.01 0.00 | 0.00 0.00 | -1.39 -1.39", "O9 | 2.54 2.48 1.05 | 0.02 0.02 0.01 | 0.00 0.00 | -1.38 -1.38", "O10 | -0.29 2.11 -1.49 | -0.02 0.04 -0.02 | 0.00 0.00 | -1.38 -1.38", "O11 | 0.04 -2.98 1.13 | -0.06 -0.02 -0.01 | 0.00 0.03 | -1.35 -1.35", "Zr1 | 3.55 1.08 -2.71 | 0.04 0.01 -0.01 | 0.00 0.00 | 2.74 2.73", "Zr2 | -1.58 -3.86 2.22 | -0.09 -0.01 0.04 | 0.00 0.01 | 2.74 2.73", "Zr3 | 1.02 3.51 -2.74 | -0.03 -0.05 0.01 | 0.00 0.00 | 2.75 2.73", "Zr4 | 0.89 -1.64 -2.64 | 0.07 0.01 -0.09 | 0.00 0.01 | 2.75 2.75", "Zr5 | -4.31 -1.49 2.35 | 0.04 -0.11 -0.06 | 0.00 0.01 | 2.73 2.72", "Hf1 | -3.94 -3.92 -0.27 | -0.01 0.01 0.08 | 0.00 0.01 | 2.77 2.77", "O12 | -5.22 -2.86 1.04 | -0.18 -0.10 0.01 | 0.00 0.00 | -1.39 -1.39", "Zr6 | -6.90 -3.95 2.35 | -0.02 0.01 -0.02 | 0.00 0.00 | 2.74 2.73"]}, "curves_in_HSE06": {"columns": "x | Q in u½Å | the cell's energy in eV above its own minimum, of Sc_Hf–Si_Hf(-1) | of Sc_Hf–Si_Hf(-2). Brackets mark a point that the curve leaves out, as one charge's electrons are changing their state there or before it, and a dash one that wasn't obtained.", "points": ["-0.42 | -2.17 | 2.667 | (3.390)", "-0.33 | -1.74 | 1.455 | (2.181)", "-0.24 | -1.26 | 0.629 | (1.359)", "-0.18 | -0.93 | 0.304 | (1.037)", "0.00 | 0.00 | 0.000 | (0.735)", "0.17 | 0.87 | 0.143 | (0.852)", "0.33 | 1.74 | 0.439 | 0.835", "0.50 | 2.61 | 0.777 | 0.568", "0.67 | 3.48 | 1.114 | 0.283", "0.83 | 4.35 | 1.446 | 0.078", "1.00 | 5.22 | 1.794 | 0.000", "1.23 | 6.42 | 2.375 | 0.174", "1.42 | 7.41 | 3.041 | 0.624", "1.61 | 8.42 | 3.983 | 1.420", "1.81 | 9.44 | 5.285 | 2.617"]}, "host_crystal": {"primitive_cell_Å": ["0.0000 5.0511 0.0000", "-0.0077 0.0000 5.0781", "5.2654 0.0000 -0.0080"], "supercell_matrix": [[-2, 1, -1], [1, -2, -1], [-1, -2, 1]], "nearest_image_Å": 12.5, "means_over_directions_in_r²SCAN": {"optical_permittivity": 4.88, "static_permittivity": 23.6, "mean_longitudinal_optical_phonon_meV": 83}, "masses_of_one_band_and_valley_in_HSE06": {"electron": {"density_of_states": 1.8, "harmonic_mean": 1.8}, "hole": {"density_of_states": 2.5, "harmonic_mean": 1.7}}}, "notes_on_the_results": {"notes_with_values_in_HSE06_unless_they_name_another_method": ["When the lowest Sc_Hf–Si_Hf(-1) was given an electron, it relaxed to a state 0.46 eV above the lowest Sc_Hf–Si_Hf(-2).", "In HSE06, DD-r²SCAN and HISS the level stops moving along the line before it reaches the valence band. An excited state, which an extended curve may follow, or other motions could still take it there, so this doesn't show that holes are captured slowly.", "In HSE06, DD-r²SCAN and HISS an atom moves by over 0.6 Å, so one straight vibration describes the change only roughly.", "In r²SCAN the bound on the hole's barrier holds only on this straight line. Two parabolas with the mean relaxation energy would cross at under half that height, so a bent path may be far lower."]}, "run_times": ["HSE06 relaxation and search for lower electronic states in our DFT code, 4 runs (144 atoms): 27 to 61 s each on one H100.", "HSE06 in our DFT code: both charges' relaxations, the points of both curves, and the searches for lower electronic states (144 atoms): 232 s on one H100.", "HSE06 relaxation of the perfect supercell, and band edges in the primitive cell, in our DFT code (144 atoms): 24 s on one H200.", "HSE06 electron–phonon couplings with the band edges in our DFT code (144 atoms): 97 s on one H100.", "DD-r²SCAN in our DFT code: both charges' relaxations, the points of both curves, and the searches for lower electronic states (144 atoms): 327 s on one H100.", "DD-r²SCAN relaxation of the perfect supercell, and band edges in the primitive cell, in our DFT code (144 atoms): 24 s on one H200.", "HISS in our DFT code: both charges' relaxations, the points of both curves, and the searches for lower electronic states (144 atoms): 398 s on one H100.", "HISS relaxation of the perfect supercell, and band edges in the primitive cell, in our DFT code (144 atoms): 34 s on one H200.", "r²SCAN in our DFT code: both charges' relaxations, the points of both curves, and the searches for lower electronic states (144 atoms): 972 s on 32 vCPUs (Intel Xeon 6975P-C).", "r²SCAN relaxation of the perfect supercell, and band edges in the primitive cell, in our DFT code (144 atoms): 17 s on 32 vCPUs (AMD EPYC)."]}